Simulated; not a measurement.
{"formula": "Mg2Ni2In3", "space_group": "C2/m", "property": "electric field gradients and quadrupole couplings", "method": {"name": "r²SCAN", "program": "our DFT code", "known_error": "In our tests on 74 crystals, 83 quadrupole couplings of various elements lay typically 10% from the measured ones, and within 25% four times in five, though small ones can be far off."}, "notes": ["The gradients are for atoms at rest. Vzz is the tensor's principal value of largest size. A coupling is the size of eQVzz/h, for the isotope's tabulated quadrupole moment Q (Stone, IAEA, INDC(NDS)-0833, 2021). A site's number counts its element's sites in the structure's order.", "Spin–orbit coupling is left out, which can move the gradients at and beside In. In our tests it moved some heavy elements' by next to nothing, and Bi's in Bi₂Se₃ by over half.", "The gradient at Ni is less sure than the known error says. In our repeats of gradients over 0.3 × 10²¹ V/m² that passed our other checks, our DFT code's and VASP's sizes differed by over a quarter at 17 of 48 sites of Ni and 12 of 44 of Ir, against 4% of all others."], "caution": "Some of these results are doubtful; see the notes after them.", "structure": {"cell": {"a": 9.693, "b": 4.185, "c": 6.939, "beta": 111.79}, "sites": [["Mg", "4i", 0.3415, 0, 0.1858], ["Ni", "4i", 0.3721, 0, 0.8072], ["In", "2a", 0, 0, 0], ["In", "4i", 0.1362, 0, 0.4593]], "relaxed_in": "r²SCAN", "starting_structure": "a calculated one from the Alexandria database"}, "values": {"sites": {"Mg": {"Vzz_1e21_V_per_m2": -1.31, "asymmetry": 0.25, "isotope": "25Mg", "quadrupole_coupling_size_MHz": 6.31, "highest_NQR_line_MHz": 1.87}, "Ni": {"Vzz_1e21_V_per_m2": -1.78, "asymmetry": 0.08, "isotope": "61Ni", "quadrupole_coupling_size_MHz": 6.97, "highest_NQR_line_MHz": 3.49}, "In1": {"Vzz_1e21_V_per_m2": 21.4, "asymmetry": 0.93, "Vzz_axis": "at 89° to its shortest bond (to Ni)", "isotope": "115In", "quadrupole_coupling_size_MHz": 399, "highest_NQR_line_MHz": 61.5}, "In2": {"Vzz_1e21_V_per_m2": -7.61, "asymmetry": 0.72, "Vzz_axis": "at 15° to its shortest bond (to Ni)", "isotope": "115In", "quadrupole_coupling_size_MHz": 142, "highest_NQR_line_MHz": 22.7}}}, "ground_state": {"method": "r²SCAN", "program": "our DFT code", "energy_above_hull_meV_per_atom": 29, "magnetic_order": "none"}, "notes_on_the_results": {"notes": ["By Löwdin's projections, In1's p orbital along the axis of Vzz holds 0.86 electrons, and the two across it 0.98 each on average; In2's p orbital along the axis of Vzz holds 0.93 electrons, and the two across it 0.84 each on average. These counts move charge from anions to cations, so they compare only between sites with like neighbours, and to about 0.03 electron. In our tests an imbalance of under 0.2 electron followed the gradient poorly.", "At Mg and Ni, a coarser mesh of k-points may change the gradient by up to a quarter, or by 0.04 × 10²¹ V/m² where it is small.", "Where the asymmetry is near 1, Vzz's sign and axis say little."]}, "run_times": {"this_property": ["Our DFT code, r²SCAN single point with electric field gradients, 2 runs (7 atoms): 16 s (1,470 k-points) and 29 s (3,159 k-points) on 16 vCPUs (AMD EPYC).", "Our DFT code, r²SCAN single point (7 atoms, 720 k-points): 12 s on 16 vCPUs (AMD EPYC).", "Together these used 15 vCPU-minutes."]}}